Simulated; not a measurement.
{"series": "Core levels after adsorption of AlMeCl2 on Si(100)", "what_changes": "how the surface is ended", "about": "These values are gathered from the members' own records, and the series may have further members that aren't given here. A pair of members is compared in the methods that have both. The methods disagree on it if two put it in opposite orders, each by more than any stated margin, and it's otherwise too close to tell if one is within that margin. Signs are counted likewise. A percentage is null where the mean size is within the margin. Agreement between methods doesn't show that they're right.", "quantities": [{"quantity": "Al 2p3/2 binding energy from the clean face's vacuum level, in eV", "methods_and_checks": ["Plane-wave PAW DFT in VASP 6.6.1, as the difference of total energies with and without a core hole, corrected on a surface for the hole's periodic images. Each functional takes the same structure, which r²SCAN+rVV10 in our DFT code relaxed, mostly from a learned potential's proposal. Each element's binding energies are tied to one measured line, so the functionals' agreement on their size shows little, and it's their changes between members that test them. The runs have a frozen core, and on our test molecules r²SCAN's 2p shifts of Al, Si, P and S were on average 6 to 7% larger than all-electron PySCF's, by up to 0.6 eV, and some metals' were off by as large a share or more. A small shift whose initial- and final-state parts nearly cancel can be off by a larger one. A member with unlike atoms of an element gives the sort that its note names. Unless the quantity names an element, that atom can be of another element from one member to the next, as the one that binds comes first. Outside metals each face has its own zero, its vacuum level, so a change of binding energy between faces includes that of their potentials, and spectra wouldn't show it as it stands. Members can differ in their site and coverage, and their own records have the known errors."], "members": [{"member": "bare Si(100), with buckled dimers (p(2×2))", "note": "2p3/2 of Al in AlMeCl2, bonded to C and 2 Cl, and to Si of the surface; its sort is unchecked against measurements", "r²SCAN": 79.39, "HSE06": 79.35, "PBEsol": 79.2}, {"member": "Si(100)-(2×1), with one OH and one H on each dimer, and every OH on the same side of the row", "note": "2p3/2 of Al in AlMeCl2, bonded to C and 2 Cl, and to O of the surface; its sort is unchecked against measurements", "r²SCAN": 78.87, "HSE06": 78.83, "PBEsol": 78.66}], "agreement": {"margin": 0.1, "all methods": {"on_each_member's_sign": {"agree": 2, "disagree": 0}, "on_each_pair's_order": {"agree": 1, "disagree": 0}}, "HSE06 against r²SCAN": {"on_each_member's_sign": {"agree": 2, "disagree": 0}, "on_each_pair's_order": {"agree": 1, "disagree": 0}, "mean_difference": -0.04, "mean_absolute_difference_as_percent_of_the_mean_size": 0.1, "mean_absolute_difference_in_changes_between_members_as_percent_of_their_mean_size": 0.0}, "PBEsol against r²SCAN": {"on_each_member's_sign": {"agree": 2, "disagree": 0}, "on_each_pair's_order": {"agree": 1, "disagree": 0}, "mean_difference": -0.2, "mean_absolute_difference_as_percent_of_the_mean_size": 0.3, "mean_absolute_difference_in_changes_between_members_as_percent_of_their_mean_size": 3.8}}}, {"quantity": "shift from free AlMeCl2's Al bonded to C and 2 Cl, in eV", "methods_and_checks": ["Plane-wave PAW DFT in VASP 6.6.1, as the difference of total energies with and without a core hole, corrected on a surface for the hole's periodic images. Each functional takes the same structure, which r²SCAN+rVV10 in our DFT code relaxed, mostly from a learned potential's proposal. Each element's binding energies are tied to one measured line, so the functionals' agreement on their size shows little, and it's their changes between members that test them. The runs have a frozen core, and on our test molecules r²SCAN's 2p shifts of Al, Si, P and S were on average 6 to 7% larger than all-electron PySCF's, by up to 0.6 eV, and some metals' were off by as large a share or more. A small shift whose initial- and final-state parts nearly cancel can be off by a larger one. A member with unlike atoms of an element gives the sort that its note names. Unless the quantity names an element, that atom can be of another element from one member to the next, as the one that binds comes first. Outside metals each face has its own zero, its vacuum level, so a change of binding energy between faces includes that of their potentials, and spectra wouldn't show it as it stands. Members can differ in their site and coverage, and their own records have the known errors."], "members": [{"member": "bare Si(100), with buckled dimers (p(2×2))", "note": "2p3/2 of Al in AlMeCl2, bonded to C and 2 Cl, and to Si of the surface; counted from free AlMeCl2's Al bonded to C and 2 Cl; its sort is unchecked against measurements", "r²SCAN": -2.15, "HSE06": -2.18, "PBEsol": -2.19}, {"member": "Si(100)-(2×1), with one OH and one H on each dimer, and every OH on the same side of the row", "note": "2p3/2 of Al in AlMeCl2, bonded to C and 2 Cl, and to O of the surface; counted from free AlMeCl2's Al bonded to C and 2 Cl; its sort is unchecked against measurements", "r²SCAN": -2.67, "HSE06": -2.71, "PBEsol": -2.72}], "agreement": {"margin": 0.1, "all methods": {"on_each_member's_sign": {"agree": 2, "disagree": 0}, "on_each_pair's_order": {"agree": 1, "disagree": 0}}, "HSE06 against r²SCAN": {"on_each_member's_sign": {"agree": 2, "disagree": 0}, "on_each_pair's_order": {"agree": 1, "disagree": 0}, "mean_difference": -0.035, "mean_absolute_difference_as_percent_of_the_mean_size": 1.5, "mean_absolute_difference_in_changes_between_members_as_percent_of_their_mean_size": 1.9}, "PBEsol against r²SCAN": {"on_each_member's_sign": {"agree": 2, "disagree": 0}, "on_each_pair's_order": {"agree": 1, "disagree": 0}, "mean_difference": -0.045, "mean_absolute_difference_as_percent_of_the_mean_size": 1.9, "mean_absolute_difference_in_changes_between_members_as_percent_of_their_mean_size": 1.9}}}, {"quantity": "Cl 2p3/2 binding energy from the clean face's vacuum level, in eV", "methods_and_checks": ["Plane-wave PAW DFT in VASP 6.6.1, as the difference of total energies with and without a core hole, corrected on a surface for the hole's periodic images. Each functional takes the same structure, which r²SCAN+rVV10 in our DFT code relaxed, mostly from a learned potential's proposal. Each element's binding energies are tied to one measured line, so the functionals' agreement on their size shows little, and it's their changes between members that test them. The runs have a frozen core, and on our test molecules r²SCAN's 2p shifts of Al, Si, P and S were on average 6 to 7% larger than all-electron PySCF's, by up to 0.6 eV, and some metals' were off by as large a share or more. A small shift whose initial- and final-state parts nearly cancel can be off by a larger one. A member with unlike atoms of an element gives the sort that its note names. Unless the quantity names an element, that atom can be of another element from one member to the next, as the one that binds comes first. Outside metals each face has its own zero, its vacuum level, so a change of binding energy between faces includes that of their potentials, and spectra wouldn't show it as it stands. Members can differ in their site and coverage, and their own records have the known errors."], "members": [{"member": "bare Si(100), with buckled dimers (p(2×2))", "note": "2p3/2 of Cl in AlMeCl2, bonded to Al, and to Si of the surface; its sort is unchecked against measurements", "r²SCAN": 204.87, "HSE06": 204.81, "PBEsol": 204.75}, {"member": "Si(100)-(2×1), with one OH and one H on each dimer, and every OH on the same side of the row", "note": "2p3/2 of Cl in AlMeCl2, bonded to Al; its sort is unchecked against measurements", "r²SCAN": 203.28, "HSE06": 203.26, "PBEsol": 203.27}], "agreement": {"margin": 0.1, "all methods": {"on_each_member's_sign": {"agree": 2, "disagree": 0}, "on_each_pair's_order": {"agree": 1, "disagree": 0}}, "HSE06 against r²SCAN": {"on_each_member's_sign": {"agree": 2, "disagree": 0}, "on_each_pair's_order": {"agree": 1, "disagree": 0}, "mean_difference": -0.04, "mean_absolute_difference_as_percent_of_the_mean_size": 0.0, "mean_absolute_difference_in_changes_between_members_as_percent_of_their_mean_size": 2.5}, "PBEsol against r²SCAN": {"on_each_member's_sign": {"agree": 2, "disagree": 0}, "on_each_pair's_order": {"agree": 1, "disagree": 0}, "mean_difference": -0.065, "mean_absolute_difference_as_percent_of_the_mean_size": 0.0, "mean_absolute_difference_in_changes_between_members_as_percent_of_their_mean_size": 6.9}}}, {"quantity": "shift from free AlMeCl2's Cl bonded to Al, in eV", "methods_and_checks": ["Plane-wave PAW DFT in VASP 6.6.1, as the difference of total energies with and without a core hole, corrected on a surface for the hole's periodic images. Each functional takes the same structure, which r²SCAN+rVV10 in our DFT code relaxed, mostly from a learned potential's proposal. Each element's binding energies are tied to one measured line, so the functionals' agreement on their size shows little, and it's their changes between members that test them. The runs have a frozen core, and on our test molecules r²SCAN's 2p shifts of Al, Si, P and S were on average 6 to 7% larger than all-electron PySCF's, by up to 0.6 eV, and some metals' were off by as large a share or more. A small shift whose initial- and final-state parts nearly cancel can be off by a larger one. A member with unlike atoms of an element gives the sort that its note names. Unless the quantity names an element, that atom can be of another element from one member to the next, as the one that binds comes first. Outside metals each face has its own zero, its vacuum level, so a change of binding energy between faces includes that of their potentials, and spectra wouldn't show it as it stands. Members can differ in their site and coverage, and their own records have the known errors."], "members": [{"member": "bare Si(100), with buckled dimers (p(2×2))", "note": "2p3/2 of Cl in AlMeCl2, bonded to Al, and to Si of the surface; counted from free AlMeCl2's Cl bonded to Al; its sort is unchecked against measurements", "r²SCAN": -1.03, "HSE06": -1.08, "PBEsol": -1.15}, {"member": "Si(100)-(2×1), with one OH and one H on each dimer, and every OH on the same side of the row", "note": "2p3/2 of Cl in AlMeCl2, bonded to Al; counted from free AlMeCl2's Cl bonded to Al; its sort is unchecked against measurements", "r²SCAN": -2.62, "HSE06": -2.62, "PBEsol": -2.64}], "agreement": {"margin": 0.1, "all methods": {"on_each_member's_sign": {"agree": 2, "disagree": 0}, "on_each_pair's_order": {"agree": 1, "disagree": 0}}, "HSE06 against r²SCAN": {"on_each_member's_sign": {"agree": 2, "disagree": 0}, "on_each_pair's_order": {"agree": 1, "disagree": 0}, "mean_difference": -0.025, "mean_absolute_difference_as_percent_of_the_mean_size": 1.4, "mean_absolute_difference_in_changes_between_members_as_percent_of_their_mean_size": 3.1}, "PBEsol against r²SCAN": {"on_each_member's_sign": {"agree": 2, "disagree": 0}, "on_each_pair's_order": {"agree": 1, "disagree": 0}, "mean_difference": -0.07, "mean_absolute_difference_as_percent_of_the_mean_size": 3.8, "mean_absolute_difference_in_changes_between_members_as_percent_of_their_mean_size": 6.3}}}, {"quantity": "C 1s binding energy from the clean face's vacuum level, in eV", "methods_and_checks": ["Plane-wave PAW DFT in VASP 6.6.1, as the difference of total energies with and without a core hole, corrected on a surface for the hole's periodic images. Each functional takes the same structure, which r²SCAN+rVV10 in our DFT code relaxed, mostly from a learned potential's proposal. Each element's binding energies are tied to one measured line, so the functionals' agreement on their size shows little, and it's their changes between members that test them. The runs have a frozen core, and on our test molecules r²SCAN's 2p shifts of Al, Si, P and S were on average 6 to 7% larger than all-electron PySCF's, by up to 0.6 eV, and some metals' were off by as large a share or more. A small shift whose initial- and final-state parts nearly cancel can be off by a larger one. A member with unlike atoms of an element gives the sort that its note names. Unless the quantity names an element, that atom can be of another element from one member to the next, as the one that binds comes first. Outside metals each face has its own zero, its vacuum level, so a change of binding energy between faces includes that of their potentials, and spectra wouldn't show it as it stands. Members can differ in their site and coverage, and their own records have the known errors."], "members": [{"member": "bare Si(100), with buckled dimers (p(2×2))", "note": "1s of C in AlMeCl2, bonded to 3 H and Al; its sort is unchecked against measurements", "r²SCAN": 289.08, "HSE06": 289.09, "PBEsol": 289.12}, {"member": "Si(100)-(2×1), with one OH and one H on each dimer, and every OH on the same side of the row", "note": "1s of C in AlMeCl2, bonded to 3 H and Al; its sort is unchecked against measurements", "r²SCAN": 288.23, "HSE06": 288.27, "PBEsol": 288.31}], "agreement": {"margin": 0.1, "all methods": {"on_each_member's_sign": {"agree": 2, "disagree": 0}, "on_each_pair's_order": {"agree": 1, "disagree": 0}}, "HSE06 against r²SCAN": {"on_each_member's_sign": {"agree": 2, "disagree": 0}, "on_each_pair's_order": {"agree": 1, "disagree": 0}, "mean_difference": 0.025, "mean_absolute_difference_as_percent_of_the_mean_size": 0.0, "mean_absolute_difference_in_changes_between_members_as_percent_of_their_mean_size": 3.5}, "PBEsol against r²SCAN": {"on_each_member's_sign": {"agree": 2, "disagree": 0}, "on_each_pair's_order": {"agree": 1, "disagree": 0}, "mean_difference": 0.06, "mean_absolute_difference_as_percent_of_the_mean_size": 0.0, "mean_absolute_difference_in_changes_between_members_as_percent_of_their_mean_size": 4.7}}}, {"quantity": "shift from free AlMeCl2's C bonded to 3 H and Al, in eV", "methods_and_checks": ["Plane-wave PAW DFT in VASP 6.6.1, as the difference of total energies with and without a core hole, corrected on a surface for the hole's periodic images. Each functional takes the same structure, which r²SCAN+rVV10 in our DFT code relaxed, mostly from a learned potential's proposal. Each element's binding energies are tied to one measured line, so the functionals' agreement on their size shows little, and it's their changes between members that test them. The runs have a frozen core, and on our test molecules r²SCAN's 2p shifts of Al, Si, P and S were on average 6 to 7% larger than all-electron PySCF's, by up to 0.6 eV, and some metals' were off by as large a share or more. A small shift whose initial- and final-state parts nearly cancel can be off by a larger one. A member with unlike atoms of an element gives the sort that its note names. Unless the quantity names an element, that atom can be of another element from one member to the next, as the one that binds comes first. Outside metals each face has its own zero, its vacuum level, so a change of binding energy between faces includes that of their potentials, and spectra wouldn't show it as it stands. Members can differ in their site and coverage, and their own records have the known errors."], "members": [{"member": "bare Si(100), with buckled dimers (p(2×2))", "note": "1s of C in AlMeCl2, bonded to 3 H and Al; counted from free AlMeCl2's C bonded to 3 H and Al; its sort is unchecked against measurements", "r²SCAN": -1.29, "HSE06": -1.33, "PBEsol": -1.35}, {"member": "Si(100)-(2×1), with one OH and one H on each dimer, and every OH on the same side of the row", "note": "1s of C in AlMeCl2, bonded to 3 H and Al; counted from free AlMeCl2's C bonded to 3 H and Al; its sort is unchecked against measurements", "r²SCAN": -2.14, "HSE06": -2.14, "PBEsol": -2.16}], "agreement": {"margin": 0.1, "all methods": {"on_each_member's_sign": {"agree": 2, "disagree": 0}, "on_each_pair's_order": {"agree": 1, "disagree": 0}}, "HSE06 against r²SCAN": {"on_each_member's_sign": {"agree": 2, "disagree": 0}, "on_each_pair's_order": {"agree": 1, "disagree": 0}, "mean_difference": -0.02, "mean_absolute_difference_as_percent_of_the_mean_size": 1.2, "mean_absolute_difference_in_changes_between_members_as_percent_of_their_mean_size": 4.7}, "PBEsol against r²SCAN": {"on_each_member's_sign": {"agree": 2, "disagree": 0}, "on_each_pair's_order": {"agree": 1, "disagree": 0}, "mean_difference": -0.04, "mean_absolute_difference_as_percent_of_the_mean_size": 2.3, "mean_absolute_difference_in_changes_between_members_as_percent_of_their_mean_size": 4.7}}}]}